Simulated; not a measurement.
{"formula": "Bi2Se3", "space_group": "Pnma", "property": "quasiparticle band gap", "method": {"name": "G₀W₀ from r²SCAN, without phonons or spin–orbit coupling, but for the values that name the coupling", "program": "dft", "known_error": "In our tests on nine simple compounds of Tl, Pb or Bi, G₀W₀ from r²SCAN was 0.3 eV too wide on average with spin–orbit coupling."}, "notes": ["For the gap with spin–orbit coupling, each band edge is moved as the coupling moves it in r²SCAN.", "The DFT code gives the quasiparticle levels, and our own scripts extrapolate them in plane waves and k-points and interpolate them onto a denser mesh of k-points.", "Coordinates of k are in the reciprocal axes of the conventional cell.", "The remaining notes are on the crystal's structure and ground state.", "A real form can lie above another if it is made at high pressure or temperature. DFT can also misrank two forms, as r²SCAN puts rutile above anatase, and hcp Co above bcc."], "caution": "Some of these results are doubtful; see the notes after them.", "values": {"band_gap_eV": 1.57, "gap_type": "direct, or nearly so", "valence_top_at": "near k = (0, 0, 0.21)", "conduction_bottom_at": "near k = (0, 0, 0.21)", "least_direct_gap_eV": 1.57, "numerical_error_eV": 0.06, "quasiparticle_weight_at_valence_top": 0.75, "quasiparticle_weight_at_conduction_bottom": 0.78, "gap_between_the_same_states_in_r²SCAN_eV": 1.3, "gap_between_the_same_states_with_bare_exchange_eV": 5.8, "band_gap_with_spin_orbit_eV": 1.07, "least_direct_gap_with_spin_orbit_eV": 1.07}, "measured": ["Measured on Bi2Se3 (tetradymite, R-3m): band gap 0.27 eV (298 K).", "Measured on Bi2Se3 (tetradymite type, R-3m): band gap 0.28 eV.", "Measured on Bi2Se3 (R-3m): band gap 0.3 eV (298 K).", "Measured on Bi2Se3 (phase not stated): band gap 0.3 eV (approximate value)."], "structure": {"cell": {"a": 11.963, "b": 4.121, "c": 11.541}, "sites": [["Bi", "4c", 0.0147, 0.25, 0.171], ["Bi", "4c", 0.3449, 0.25, 0.9614], ["Se", "4c", 0.0534, 0.25, 0.633], ["Se", "4c", 0.2161, 0.25, 0.3027], ["Se", "4c", 0.3745, 0.25, 0.5531]], "relaxed_in": "r²SCAN+rVV10", "starting_structure": "a measured one from the Crystallography Open Database"}, "ground_state": {"method": "r²SCAN+rVV10", "program": "dft", "energy_above_hull_meV_per_atom": 11, "band_gap_eV": 1.27, "band_gap_with_spin_orbit_eV": 0.79, "magnetic_order": "none"}, "notes_on_the_results": {"notes": ["G₀W₀ starts from r²SCAN without rVV10, whose gap on this structure is 1.29 eV.", "Other k-points, in another valley or along a flat band, lie so near an edge in energy that whether the gap is direct is too close to tell. Taken at face value, the valence band is 0.01 eV lower at the zone-boundary point k = (0.5, 0, 0) than at a point near k = (0, 0, 0.21).", "On 12 k-points, with the screening and the empty bands cut off at 100 eV, G₀W₀'s gap is an unconverged 1.45 eV. Extrapolating the mesh, from 4 and 12 points, changes that by +0.02 eV. Extrapolating the basis, by runs with harder PAW files and cutoffs of up to 260 eV on a coarser mesh, and by a remainder that is fitted to higher cutoffs in small cells, changes it by +0.10 eV. An edge lies between the mesh's points, where the correction is interpolated. The numerical error is about ±0.06 eV, mostly from the basis.", "The remaining notes are on the crystal's structure and ground state.", "The crystal lies 11 meV per atom above another structure of this formula, a measured one (COD 9011965) in space group R-3m.", "The ground state's band edges weren't searched for again with spin–orbit coupling, so its gap with that may be too wide."]}, "run_times": {"this_property": ["G₀W₀@r²SCAN quasiparticle energies with their ground state, 3 runs (20 atoms): from 59 s (2 k-points, 1,448 bands, 100 eV screening cutoff) to 88 s (2 k-points, 1,578 bands, 105 eV screening cutoff) on 4 vCPUs (Intel Xeon), summing to 3.8 min.", "G₀W₀@r²SCAN quasiparticle energies with their ground state, 2 runs (20 atoms): 52 s (2 k-points, 2,926 bands, 165 eV screening cutoff) and 93 s (12 k-points, 1,448 bands, 100 eV screening cutoff) on 16 vCPUs (AMD EPYC).", "G₀W₀@r²SCAN quasiparticle energies with their ground state (20 atoms, 2 k-points, 5,604 bands, 260 eV screening cutoff): 3.8 min on 60 vCPUs (Intel Xeon).", "r²SCAN+rVV10 single point with band energies, 2 runs (20 atoms, 20 k-points): 11 s (bands at 4 k-points) and 21 s (bands at 5 k-points) on 4 vCPUs.", "r²SCAN single point (20 atoms, 20 k-points): 21 s on 4 vCPUs (AMD EPYC).", "r²SCAN single point (20 atoms, 84 k-points): 16 s on 16 vCPUs (AMD EPYC).", "r²SCAN single point with band energies, 4 runs (20 atoms, 20 k-points): from 13 s (bands at 22 k-points) to 20 s (bands at 55 k-points) on 16 vCPUs (AMD EPYC), summing to 68 s.", "r²SCAN single point with band energies (20 atoms, 20 k-points, bands at 4 k-points): 23 s on 4 vCPUs (Intel Xeon Platinum 8488C).", "r²SCAN+SOC single point with band energies (20 atoms, 20 k-points, with a search for the band edges over many further k-points): 37 s on 16 vCPUs (AMD EPYC).", "Together these used 5.3 vCPU-hours."]}}